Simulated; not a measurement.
{"formula": "Na3US4", "space_group": "P2/c", "property": "relaxed structure and formation energy", "method": {"name": "r²SCAN", "program": "dft", "known_error": "On compounds of Pa to Cm in our tests, with or without rVV10, it missed over 50 measured formation enthalpies by 0.07 to 0.08 eV per atom and 147 volumes by 2.2% on average. Its competing phases and elements may have used any of our builds. Put on one zero, their energies agreed within 0.13 meV per atom in nine of ten, but about one magnetic run in fifty ended in another state."}, "notes": ["A learned potential took the relaxation's first steps, and DFT finished it. No distortion of lower symmetry was looked for, except any that an order of spins or orbitals brings, so the crystal may be unstable against one.", "The values with spin–orbit coupling rest on a further run, with no atom moved and the spins started along c. All the others leave it out. With Pa to Cm we haven't tested the coupling's effect on the formation energy against measurement, and it can differ much between functionals and between programs.", "The hull is built from a list of measured and predicted phases of these elements, in the same method. Most of those were relaxed by a learned potential and then loosely by DFT, which in a few left the potential's cell as it was.", "In our tests the cohesive energies of Th to Cm missed by up to 1 eV per atom.", "A label such as Na1 counts that element's sites, in the structure's order.", "The formation energy is relative to bcc Na, α-U and orthorhombic S₈.", "Our list of phases has no other structure of this formula, so none was compared.", "A partly filled 5f shell has several states in r²SCAN, and a calculation can end in one that is up to 0.1 eV per atom above the lowest, with another gap and another ranking of the magnetic orders.", "The moments on uranium are the spins alone, without the orbital moment, which opposes the spin and is usually as large or larger. The real moments on uranium, and their order, may be quite different, or they may vanish.", "Uranium has no stable isotope, so this crystal is radioactive.", "Its gap is called direct or indirect in the zone of the magnetic cell, which is twice as large as the crystal's primitive cell and folds its bands. r²SCAN puts the filled 5f levels of uranium too high and the empty ones too low, so the real gap may be much wider than r²SCAN's.", "With spin–orbit coupling a gap in r²SCAN is usually too narrow, so it needn't be nearer the real one than the gap without.", "r²SCAN can choose the wrong magnetic order, or give one to a crystal that really has none."], "values": {"formation_energy_eV_per_atom": -1.597, "energy_above_hull_meV_per_atom": 0, "cohesive_energy_eV_per_atom": 4.16, "band_gap_eV": 1.25, "gap_is_direct": true, "least_direct_gap_eV": 1.25, "density_g_per_cm3": 3.96, "volume_Å3_per_atom": 22.81, "magnetic_order": "antiferromagnetic", "kind_of_order_is_decided_in_this_method": true, "net_moment_μB_per_formula_unit": 0.0, "formation_energy_with_spin_orbit_eV_per_atom": -1.609, "band_gap_with_spin_orbit_eV": 0.99, "dimensions_of_bonding": 3, "is_polar": false, "nearest_neighbours_Å": {"U–S": 2.55, "Na–S": 2.79}, "neighbours": {"Na1": "6 S (2 at 2.80, 2 at 2.97 and 2 at 3.12 Å) [NaS₆ octahedron, uneven bonds, angles 80 to 95°]", "Na2": "6 S (2 at 2.79, 2 at 2.85 and 2 at 3.04 Å) [NaS₆ octahedron, angles 82 to 100°]", "Na3": "6 S (2 at 2.83, 2 at 2.90 and 2 at 2.93 Å) [NaS₆ octahedron, angles 81 to 99°]", "U": "6 S (2 at 2.55, 2 at 2.67 and 2 at 2.71 Å) [US₆ octahedron, angles 81 to 94°]", "S1": "1 U at 2.55 Å and 5 Na at 2.79 to 2.97 Å", "S2": "2 U at 2.67 and 2.71 Å and 4 Na at 2.85 to 3.12 Å"}, "shortest_distances_of_other_pairs_Å": {"Na–Na": 3.86, "Na–U": 3.9}, "lowest_mixture_of_other_formulas": [{"formula": "Na4US5", "space_group": "I4/m", "share_of_atoms": 0.625, "formation_energy_eV_per_atom": -1.448, "structure_is_from": "OQMD"}, {"formula": "Na2US3", "space_group": "C2/m", "share_of_atoms": 0.375, "formation_energy_eV_per_atom": -1.719, "structure_is_from": "the Materials Project"}], "energy_above_that_mixture_meV_per_atom": -48}, "structure": {"cell": {"a": 6.974, "b": 8.058, "c": 6.914, "beta": 110.09}, "sites": [["Na", "2e", 0, 0.1101, 0.25], ["Na", "2e", 0, 0.6305, 0.25], ["Na", "2f", 0.5, 0.8805, 0.25], ["U", "2f", 0.5, 0.3642, 0.25], ["S", "4g", 0.2621, 0.1463, 0.0243], ["S", "4g", 0.2816, 0.3938, 0.4987]], "relaxed_in": "r²SCAN", "before_relaxation": {"source": "a calculated one from the Alexandria database", "space_group": "P2/c", "cell": {"a": 7.03, "b": 8.118, "c": 6.941, "beta": 110.08}, "sites": [["Na", "2e", 0, 0.1099, 0.25], ["Na", "2e", 0, 0.6294, 0.25], ["Na", "2f", 0.5, 0.881, 0.25], ["U", "2f", 0.5, 0.3653, 0.25], ["S", "4g", 0.2625, 0.1483, 0.0257], ["S", "4g", 0.2845, 0.3948, 0.4985]]}}, "notes_on_the_results": {"notes": ["Through its 6 S, Na1 shares edges with 10 Na and 2 U, and corners with 2 Na (Na–S–Na 168°) and 4 U. Through its 6 S, Na2 shares edges with 8 Na and 4 U, and corners with 4 Na (Na–S–Na 169 to 170°) and 2 U. Through its 6 S, Na3 shares edges with 8 Na and 4 U, and corners with 6 Na (Na–S–Na 168 to 170°). Through its 6 S, U shares edges with 10 Na and 2 U, and corners with 6 Na.", "The relaxed crystal is itself among the listed phases, one from Alexandria."]}, "run_times": {"relaxation_and_ground_state": ["The learned potential PET-OMat, first guess at the structure, which DFT may not use (16 atoms): 10 s on 4 vCPUs (AMD EPYC).", "r²SCAN single point, 2 runs (16 atoms): 25 s (60 k-points, light settings) and 32 s (36 k-points, spin-polarised) on 4 vCPUs (Intel Xeon).", "r²SCAN single point, 18 runs (spin-polarised): from 7 s (16 atoms, 60 k-points, light settings) to 50 s (32 atoms, 63 k-points) on 16 vCPUs, summing to 7.0 min.", "r²SCAN relaxation (16 atoms, 60 k-points, spin-polarised, 7 steps): 2.0 min on 16 vCPUs (Intel Xeon).", "r²SCAN single point with band energies, 3 runs (32 atoms, spin-polarised): from 11 s (12 k-points, bands at 9 k-points) to 60 s (63 k-points, bands at 39 k-points) on 16 vCPUs, summing to 1.9 min.", "r²SCAN+SOC single point with band energies, 2 runs (32 atoms, 12 k-points): 49 s (bands at 9 k-points) and 1.9 min (with a search for the band edges over many further k-points) on 16 vCPUs (Intel Xeon).", "Together these used 3.7 vCPU-hours."]}}